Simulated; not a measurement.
{"material": "Pnma SrZrO₃(010) on P-6m2 WN(10-10)", "what": "A dielectric film's permittivity, and the inverse capacitance of its ideal interface, calculated in r²SCAN+rVV10", "check_against_measurements": "The interface capacitance from this method failed its check against measurements, so it is only an ideal, abrupt interface's and shouldn't be taken for a real device's. On six measured capacitors it did worse than guessing, being about 60 m²/F too low for two of amorphous Al₂O₃, for which sapphire stood in, and from 7 too low to 9 too high for the others. The permittivities were far better than guessing, but also missed the bars that were set beforehand: the static one through a few crystals with soft modes, and the electronic one narrowly.", "cell": {"method": "Both lattices are from r²SCAN+rVV10 in VASP, and the electrode is strained to fit the film. This is the pair's smallest fit, whose faces needn't be those that would grow. The learned potential PET-MAD, with D3's dispersion, relaxed 32 placings and chose the endings and how the two lie. r²SCAN+rVV10 in our DFT code then relaxed the stack to 0.01 eV/Å, within any symmetry that it nearly had, and with the electrode's last 3 Å held where that potential left it. The DFT runs have no spin. It wasn't searched for unstable modes, and nothing tests whether the two would react.", "film": {"bulk_lattice_lengths_A": [5.826, 8.203, 5.782], "atoms": 70, "thickness_between_outer_atoms_A": 27.3, "plane_at_the_interface_before_relaxing": "2 Zr and 2 O"}, "electrode": {"bulk_lattice_lengths_A": [2.845, 2.845, 2.888], "atoms": 32, "thickness_between_outer_atoms_A": 7.9, "plane_at_the_interface_before_relaxing": "4 N", "strain_in_the_plane": "+1.6% and +0.9%"}, "shortest_distance_across": "2.01 Å, from the electrode's W to the film's O"}, "definitions": "The permittivity is along the film's normal. For a film of thickness t, 1/C per area is t/(ε ε₀) plus this one interface's inverse capacitance, and a capacitor's other interface adds its own. t counts from where the film would begin if all its atoms had the density of its middle, and each Å by which that plane is moved into the film adds 11.29/ε m²/F. A negative value only means that the film acts thinner than t. The added oxide thickness is the same quantity in Å of SiO₂. The electrode's imperfect screening is included. A small part of that, the Fermi level's rise within its bands, was worked out from its levels outside the program. Here t counts from 0.99 Å above the electrode's highest atom. Our DFT code's own output counts t from the input's dielectric_boundary, midway between the two sides, and lacks that small part, so it prints another value.", "with_relaxed_ions": {"method": "r²SCAN+rVV10, on 5×5 k-points with 0.15 eV of Gaussian smearing. A charged sheet over the film draws in 3×10¹² electrons per cm², and the values come from a straight line through the potential's change in the film. The ions relax in its field, at 0 K, with the film free along its normal and in shear but clamped in its plane. Constant forces cancel those that the first relaxation left.", "program": "Our DFT code (PAW, 500 eV)", "known_error": "The permittivity was a median of 4% from measurements at room temperature, on 39 crystals, but four of the five measured above 30 came out 18 to 110% too high. The inverse capacitance failed its check, and in trials on about 40 stacks a thicker film, a tighter relaxation or an electrode's finer k-mesh moved it by up to 0.8 m²/F, but for one that then fell into another structure.", "warnings": ["Some of these results are doubtful; see the notes after them."], "errors_from_the_lines_bend_and_any_leak_alone": {"permittivity": 0.5, "inverse_capacitance_m2_per_F": 0.06}, "static_permittivity": 34.7, "inverse_interface_capacitance_m2_per_F": 1.5, "added_oxide_thickness_A": 0.5, "notes_on_the_results": {"warnings": ["The gate stack's results may be inaccurate because the permittivity varies by 1.4% near the middle of the film. Use a thicker film of one material.", "So high a permittivity rests on a soft mode, and is very sensitive to the lattice and the temperature."]}}, "with_frozen_ions": {"method": "r²SCAN+rVV10, on 5×5 k-points with 0.15 eV of Gaussian smearing. A charged sheet over the film draws in 3×10¹² electrons per cm², and the values come from a straight line through the potential's change in the film. The ions are frozen.", "program": "Our DFT code (PAW, 500 eV)", "known_error": "The permittivity was 5% too high on average, against 36 measured crystals. This inverse capacitance wasn't compared with measurements. A k-mesh twice as fine moved it by up to 0.3 m²/F on ten electrodes. VASP repeated it within 0.5 on five of the six stacks that had a value in both codes.", "errors_from_the_lines_bend_and_any_leak_alone": {"permittivity": 0.004, "inverse_capacitance_m2_per_F": 0.03}, "electronic_permittivity": 4.25, "inverse_interface_capacitance_m2_per_F": 1.8, "added_oxide_thickness_A": 0.6}, "bulk_crystal": {"method": "The dielectric response of the film's bulk crystal in r²SCAN+rVV10, along the film's normal, at 0 K and in a fixed cell", "program": "our DFT code", "known_error": "Against measurements, the electronic value was 5% too high on average (41 crystals). The static one was a median of 5% off (43), but up to 60% too high where a mode is soft, and over three times too high in rutile.", "pressure_at_this_lattice_GPa": -0.5, "static_permittivity": 36.0, "electronic_permittivity": 4.25}, "structure": {"about": "As relaxed above. The first 70 atoms are the film's.", "cell_in_the_plane_A": [[5.782, 0.0], [0.0, 5.826]], "symbols": "Sr Sr O O O O Zr Zr O O Sr Sr O O O O Zr Zr O O Sr Sr O O O O Zr Zr O O Sr Sr O O O O Zr Zr O O Sr Sr O O O O Zr Zr O O Sr Sr O O O O Zr Zr O O Sr Sr O O O O Zr Zr O O W N W N W N W N W N W N W N W N W N W N W N W N W N W N W N W N", "positions_A": "3.02 0.25 42.59; 5.68 3.16 42.59; 3.28 2.75 42.75; 5.42 5.67 42.75; 1.17 1.76 40.99; 1.75 4.67 40.99; 0.03 0.03 40.75; 2.89 2.95 40.75; 4.63 4.10 40.45; 4.07 1.19 40.45; 2.93 5.66 38.64; 5.77 2.74 38.64; 2.50 3.03 38.66; 0.42 0.12 38.66; 4.14 1.25 36.93; 4.57 4.16 36.93; 2.91 2.92 36.61; 0.01 0.01 36.61; 1.68 4.59 36.30; 1.25 1.68 36.30; 2.87 0.19 34.56; 0.05 3.10 34.56; 3.34 2.81 34.56; 5.36 5.73 34.56; 1.25 1.68 32.84; 1.67 4.59 32.84; 0.01 0.01 32.52; 2.90 2.92 32.52; 4.56 4.17 32.20; 4.14 1.26 32.19; 2.94 5.66 30.47; 5.76 2.74 30.47; 2.47 3.03 30.47; 0.45 0.12 30.47; 4.14 1.26 28.75; 4.56 4.17 28.75; 2.90 2.92 28.43; 0.01 0.01 28.43; 1.67 4.59 28.10; 1.25 1.68 28.10; 2.86 0.19 26.37; 0.05 3.10 26.38; 3.34 2.82 26.38; 5.36 5.72 26.38; 1.24 1.68 24.68; 1.67 4.59 24.62; 0.01 0.02 24.34; 2.90 2.92 24.33; 4.56 4.17 24.01; 4.13 1.25 24.03; 2.94 5.67 22.27; 5.76 2.75 22.30; 2.48 2.96 22.29; 0.42 0.18 22.29; 4.16 1.28 20.43; 4.53 4.19 20.66; 2.89 2.92 20.24; 0.02 5.80 20.25; 1.67 4.59 20.06; 1.29 1.64 19.85; 2.88 0.03 18.20; 0.02 2.98 18.15; 3.31 3.23 18.21; 5.38 5.52 18.20; 1.46 1.48 16.61; 1.47 4.40 16.50; 0.03 0.06 16.23; 2.89 2.91 16.23; 4.36 4.40 15.48; 4.36 1.49 16.41; 2.91 4.39 6.00; 4.35 2.94 6.69; 1.46 4.40 8.32; 2.91 2.94 9.20; 2.87 4.40 10.87; 4.35 3.05 11.64; 1.46 4.40 13.18; 2.87 2.88 13.94; 2.91 1.48 6.00; 4.35 0.03 6.69; 1.46 1.48 8.32; 2.91 0.02 9.19; 2.99 1.48 10.84; 4.36 -0.09 11.64; 1.46 1.48 13.19; 2.86 0.10 13.89; 0.02 4.39 6.00; 1.46 2.94 6.69; 4.35 4.40 8.32; 0.01 2.94 9.19; 0.06 4.39 10.87; 1.47 2.87 11.57; 4.35 4.40 13.46; 0.07 2.87 13.89; 0.02 1.48 6.00; 1.46 0.03 6.69; 4.35 1.48 8.32; 0.01 0.02 9.20; 5.72 1.48 10.84; 1.46 0.10 11.57; 4.35 1.48 13.16; 0.06 0.09 13.94"}, "run_times": ["structure search with the learned potential PET-MAD and D3 (102 atoms): 219 s on 16 vCPUs (AMD EPYC).", "r²SCAN+rVV10 relaxation of the stack in our DFT code (102 atoms): 539 s on 16 vCPUs (AMD EPYC).", "r²SCAN+rVV10 gating of the stack with frozen ions in our DFT code (102 atoms): 664 s on 16 vCPUs (AMD EPYC).", "r²SCAN+rVV10 gating of the stack with relaxed ions in our DFT code (102 atoms): 1,923 s on 32 vCPUs (AMD EPYC).", "r²SCAN+rVV10 dielectric response of the bulk crystal in our DFT code (20 atoms): 129 s on 16 vCPUs (AMD EPYC)."]}